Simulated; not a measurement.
{"formula": "Mn2FeGaO6", "space_group": "P1", "property": "relaxed structure and formation energy", "method": {"name": "r²SCAN+U (U = 1.7 eV on Mn and 2.5 eV on Fe)", "program": "dft", "known_error": "On oxides and halides with a U in our tests, it missed measured formation enthalpies by 0.03 eV per atom and volumes by 1% on average. Its competing phases and elements may have used one too. Put on one zero, their energies agreed within 0.13 meV per atom in nine of ten, but about one magnetic run in fifty ended in another state."}, "notes": ["A learned potential took the relaxation's first steps, and DFT finished it. No distortion of lower symmetry was looked for, except any that an order of spins or orbitals brings, so the crystal may be unstable against one.", "The hull is built from a list of measured and predicted phases of these elements, in the same method. Most of those were relaxed by a learned potential and then loosely by DFT, which in a few left the potential's cell as it was.", "The energies of the metals with a U, and of O₂, F₂ and Cl₂, each have a shift that is fitted to measured formation enthalpies.", "A label such as Mn1 counts that element's sites, in the structure's order.", "Our list of phases has no other structure of this formula, so none was compared.", "In our tests on oxides, the gap in r²SCAN with a U missed measured ones by 0.5 eV on average, and was about as often too wide as too narrow.", "r²SCAN+U can choose the wrong magnetic order, or give one to a crystal that really has none."], "caution": "Some of these results are doubtful; see the notes after them.", "values": {"formation_energy_eV_per_atom": -1.936, "energy_above_hull_meV_per_atom": 43, "band_gap_eV": 0.43, "gap_is_direct": false, "least_direct_gap_eV": 0.45, "density_g_per_cm3": 5.43, "volume_Å3_per_atom": 10.14, "magnetic_order": "ferrimagnetic", "kind_of_order_is_decided_in_this_method": true, "net_moment_μB_per_formula_unit": 3.0, "dimensions_of_bonding": 3, "is_polar": true, "nearest_neighbours_Å": {"Mn–O": 1.9, "Ga–O": 1.91, "Fe–O": 1.94}, "neighbours": {"Mn1 and Mn2": "6 O at 1.90 to 2.21 Å [MnO₆ octahedron, uneven bonds, angles 79 to 101°]", "Fe": "6 O at 1.94 to 2.26 Å [FeO₆ octahedron, uneven bonds, angles 73 to 105°]", "Ga": "6 O at 1.91 to 2.20 Å [GaO₆ octahedron, uneven bonds, angles 74 to 105°]", "O1 and O2": "2 Mn (1 at 1.90 to 1.91 and 1 at 2.20 to 2.21 Å), 1 Fe at 1.94 to 2.10 Å and 1 Ga at 1.91 to 2.05 Å", "O3 and O5": "1 Fe at 1.95 to 1.96 Å, 2 Mn at 1.95 to 2.13 Å and 1 Ga at 2.09 to 2.20 Å", "O4 and O6": "1 Ga at 1.93 Å, 2 Mn at 1.94 to 2.15 Å and 1 Fe at 2.13 to 2.26 Å"}, "shortest_distances_of_other_pairs_Å": {"Mn–Ga": 2.82, "Mn–Fe": 2.84, "Mn–Mn": 3.61, "Fe–Ga": 3.61}, "lowest_mixture_of_other_formulas": [{"formula": "Mn2O3", "space_group": "Pbca", "share_of_atoms": 0.5, "formation_energy_eV_per_atom": -2.018, "structure_is_from": "the Materials Project"}, {"formula": "Fe2O3", "space_group": "R-3c", "share_of_atoms": 0.25, "formation_energy_eV_per_atom": -1.703, "structure_is_from": "the Materials Project"}, {"formula": "Ga2O3", "space_group": "C2/m", "share_of_atoms": 0.25, "formation_energy_eV_per_atom": -2.176, "structure_is_from": "the Materials Project"}], "energy_above_that_mixture_meV_per_atom": 43}, "structure": {"cell": {"a": 5.02, "b": 5.072, "c": 5.347, "alpha": 64.99, "beta": 62.2, "gamma": 60.46}, "sites": [["Mn", "1a", 0, 0, 0], ["Mn", "1a", 0.4987, 0.4999, 0.4978], ["Fe", "1a", 0.7085, 0.7131, 0.8799], ["Ga", "1a", 0.1969, 0.2099, 0.3847], ["O", "1a", 0.1105, 0.4174, 0.685], ["O", "1a", 0.2822, 0.9218, 0.191], ["O", "1a", 0.3997, 0.7957, 0.7041], ["O", "1a", 0.592, 0.2897, 0.208], ["O", "1a", 0.807, 0.0916, 0.7152], ["O", "1a", 0.8877, 0.5823, 0.2224]], "relaxed_in": "r²SCAN+U (U = 1.7 eV on Mn and 2.5 eV on Fe)", "before_relaxation": {"source": "a calculated one from the Alexandria database", "space_group": "P1", "cell": {"a": 5.114, "b": 5.138, "c": 5.431, "alpha": 64.76, "beta": 62, "gamma": 60.55}, "sites": [["Mn", "1a", 0, 0, 0], ["Mn", "1a", 0.4956, 0.4993, 0.4994], ["Fe", "1a", 0.7046, 0.7076, 0.8863], ["Ga", "1a", 0.1932, 0.2121, 0.383], ["O", "1a", 0.1031, 0.4175, 0.6848], ["O", "1a", 0.2842, 0.9223, 0.1896], ["O", "1a", 0.4025, 0.7942, 0.7058], ["O", "1a", 0.588, 0.2946, 0.2069], ["O", "1a", 0.8104, 0.0855, 0.7159], ["O", "1a", 0.8866, 0.5841, 0.2174]]}}, "notes_on_the_results": {"notes": ["Through its 6 O, Mn1 shares a face with 1 Ga, edges with 3 Fe, and corners with 6 Mn (Mn–O–Mn 131 to 135°) and 3 Ga. Through its 6 O, Mn2 shares a face with 1 Fe, edges with 3 Ga, and corners with 6 Mn (Mn–O–Mn 131 to 135°) and 3 Fe. Through its 6 O, Fe shares a face with 1 Mn, edges with 3 Mn, and corners with 3 Mn and 6 Ga. Through its 6 O, Ga shares a face with 1 Mn, edges with 3 Mn, and corners with 3 Mn and 6 Fe.", "The formation energy is relative to Mn's fitted energy, Fe's fitted energy, α-Ga and O₂'s fitted energy.", "Occupations of the d shells' natural orbitals, out of 1 for each spin, with U = 2.5 eV on Fe and 1.7 eV on Mn: Mn1, majority 0.99 × 3, 0.96, 0.51 and minority 0.23, 0.14, 0.08, 0.06, 0.05; Mn2, majority 0.99 × 3, 0.96, 0.50 and minority 0.24, 0.15, 0.08, 0.07, 0.06; Fe, majority 1.00 × 3, 0.99 × 2 and minority 0.26, 0.25, 0.11 × 2, 0.09.", "The electrons with a U may settle in several states, and this is the lowest that a search found in this cell.", "The band gap is indirect, from a point near k = (−0.26, 0.35, 0.33) to a point near k = (0.64, 0.3, 0.33). At their nearest, the two edges' k-points lie 0.15 Å⁻¹ apart. Both edges of the gap belong to the majority spin. The least direct gap within one spin lies at a point near k = (0.67, 0.31, 0.33). Here k is in the reciprocal axes of the conventional cell."]}, "run_times": {"relaxation_and_ground_state": ["The learned potential PET-OMat, first guess at the structure, which DFT may not use (10 atoms): 9 s on 4 vCPUs (Intel Xeon).", "r²SCAN+U single point, 5 runs (10 atoms, spin-polarised): from 13 s (48 k-points, light settings) to 25 s (100 k-points) on 4 vCPUs (AMD EPYC), summing to 98 s.", "r²SCAN+U single point, 40 runs (spin-polarised): from 8 s (10 atoms, 210 k-points, light settings) to 31 s (10 atoms, 448 k-points) on 16 vCPUs (AMD EPYC), summing to 13 min.", "r²SCAN+U search for the lowest filling of the orbitals, 2 runs (10 atoms, 3×3×3 k-mesh, spin-polarised, light settings): 12 to 31 s each on 4 vCPUs (AMD EPYC).", "r²SCAN+U relaxation, 4 runs (spin-polarised): from 28 s (10 atoms, 180 k-points, 6 steps) to 54 s (20 atoms, 90 k-points, 8 steps) on 16 vCPUs (AMD EPYC), summing to 2.5 min.", "r²SCAN+U single point with band energies, 3 runs (10 atoms, 448 k-points, spin-polarised): from 26 s (bands at 45 k-points) to 43 s (bands at 656 k-points) on 16 vCPUs (AMD EPYC), summing to 97 s.", "Together these used 4.7 vCPU-hours."]}}